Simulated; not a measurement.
{"formula": "PdPtAuAl", "space_group": "P4mm", "property": "optical response and colour of a metal", "method": {"name": "r²SCAN", "program": "dft", "known_error": "In our tests on 21 metals, its reflectance near 633 nm missed the measured one by 4 percentage points in the median, but by 19 to 28 in copper, TiN and AuAl₂, and in an earlier test by 38 in VN."}, "notes": ["The spectrum is that of independent particles, without local fields or spin–orbit coupling. The free electrons' damping isn't calculated, but taken as 0.1 eV. The transitions between bands are smeared by 0.1 eV, and their lifetimes, which would smooth peaks and dips, are left out.", "A reflectance is a flat surface's at normal incidence, and the colour is that of its mirror reflection in daylight. They and ε are means over polarisations. The film is free-standing and has that mean ε, and the sunlight is AM1.5G. The sphere is far smaller than the wavelength, and a value for a range is a mean over photon energy.", "r²SCAN puts the filled d bands of Au too high, so any transitions from them begin too low, in a true metal by some tenths of an eV.", "The lowest plasmon is taken as the first energy at which ε₁ rises through zero with an ε₂ under 2, or under 5 if that zero is sharp. The strongest peak of energy loss can lie far higher. Over 8 eV ε₁ often grazes zero, so the plasmon can be many eV wide, and another zero could have counted. Its energy hasn't been tested against measurement."], "values": {"unscreened_plasma_energy_of_free_electrons_eV": 6.91, "least_unscreened_plasma_energy_over_polarisations_eV": 6.5, "polarisation_of_plasmon_and_onset": "along c", "lowest_plasmon_eV": 22.41, "interband_onset_eV": null, "reflectance_percent": {"450 nm": 48, "550 nm": 60, "633 nm": 67, "650 nm": 67}, "permittivity_at_633_nm": {"ε1": -9.8, "ε2": 13}, "interband_ε2": {"0.5 eV": 28, "0.75 eV": 28, "1 eV": 26, "1.25 eV": 23, "1.5 eV": 16, "2 eV": 12, "3 eV": 8.4, "5 eV": 5.9}, "plasmonic_quality_−ε1/ε2_at_633_nm": 0.73, "colour_CIELAB": {"L*": 82, "a*": 2, "b*": 11, "C*": 11}, "sunlight_absorbed_by_an_opaque_piece_percent": 32, "daylight_through_a_10_nm_film_percent": 34, "width_of_hyperbolic_range_eV": 0.0, "absorption_of_a_small_sphere_in_water_um2_per_um3": {"400 to 700 nm": 25, "700 to 1350 nm": 4.3}, "mean_interband_ε2_from_800_to_2500_nm": 25}, "structure": {"cell": {"a": 2.903, "c": 7.22}, "sites": [["Pd", "1a", 0, 0, 0], ["Pt", "1a", 0, 0, 0.4301], ["Au", "1b", 0.5, 0.5, 0.7203], ["Al", "1b", 0.5, 0.5, 0.2168]], "relaxed_in": "r²SCAN", "starting_structure": "a calculated one from the Alexandria database"}, "ground_state": {"method": "r²SCAN", "program": "dft", "energy_above_hull_meV_per_atom": 26, "magnetic_order": "none"}, "notes_on_the_results": {"notes": ["The free electrons' plasma energy is 6.91 eV (6.5 across c and 7.7 along c). The plasmon is given for light polarised along c, where the crystal conducts best. That polarisation's ε₁ first rises through zero at 2.96 eV, but with an ε₂ of 7.6 that is too damped to count as a plasmon. The lowest zero that is sharp, or has little loss, is the plasmon at 22.41 eV.", "For light polarised along c, the ε₂ of the transitions between bands is already over 1 at 0.3 eV, the lowest energy that is looked at, so no onset is given. A clear window, in which it stays under 1 just above the plasmon, is looked for only where the plasmon lies under 5 eV.", "At 633 nm, depending on the polarisation, it reflects 64% across c and 73% along c, a contrast of 9 points.", "The absorption of a small sphere of it in water has no strong, clear peak between 0.5 and 5 eV, but rises to 61 μm² per μm³ by 5 eV. The sphere's plasmon needs ε₁ near −3.5 and a small ε₂.", "From 2.96 eV to 3.77 eV, ε₁ is negative for one polarisation and positive for another, and that is the widest of several such stretches. But to count as hyperbolic it has to be larger in size than ε₂ in both, and no such range is 0.05 eV wide. Within that stretch it comes nearest at 3.40 eV, where ε is −1.5 + 7.3i across c and 0.92 + 8.4i along c."]}, "run_times": {"this_property": ["r²SCAN single point with independent-particle optics (4 atoms, 968 k-points, 484-point k-mesh for the optics, 60 bands, k·p interpolation between the k-points): 35 s on 4 vCPUs (AMD EPYC)."]}}